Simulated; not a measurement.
{"series": "Ions by the loss of Br from TaOₙBr, in the gas", "what_changes": "the number of O ligands, n", "about": "These values are gathered from the members' own records, and the series may have further members that aren't given here. A pair of members is compared in the methods that have both. The methods disagree on it if two put it in opposite orders, each by more than any stated margin, and it's otherwise too close to tell if one is within that margin. Signs are counted likewise. A percentage is null where the mean size is within the margin. Agreement between methods doesn't show that they're right.", "quantities": [{"quantity": "the threshold at 0 K of dissociative attachment, with the electron on what is lost, in eV", "methods_and_checks": ["A threshold is the least energy that an electron has to bring for the parts at rest, with no barrier or resonance calculated, and a negative one means that the step gives out energy. Single points in PySCF, in a triple-zeta basis with diffuse functions (quadruple zeta for CCSD(T)), on ωB97X-D3(BJ) structures, with a shared spin–orbit shift and, unless the value is vertical, zero-point energy. A member may never have been made. Each ion has the lowest form that any start reached. Other isomers weren't searched for, and may lie lower. Thresholds of attachment aren't checked against measurements."], "members": [{"member": "e⁻ + TaBr → Ta + Br⁻", "note": "The methods disagree on the spin of TaBr: the quintet is lower in PBE0-D3(BJ) and r²SCAN-D4, by up to 0.28 eV. The relaxed TaBr is taken as the triplet in every method. The methods disagree on the spin of TaBr: the singlet is lower in r²SCAN-D4, by up to 0.02 eV. The relaxed TaBr is taken as the triplet in every method. Its own record has more doubts.", "ωB97M-V": 0.25, "PBE0-D3(BJ)": 0.38, "r²SCAN-D4": 0.43, "B2GP-PLYP-D3(BJ)": 0.35, "CCSD(T)": 0.3}, {"member": "e⁻ + TaOBr → TaO + Br⁻", "note": "The methods disagree on the spin of TaOBr: the singlet is lower in ωB97M-V, by up to 0.04 eV. The relaxed TaOBr is taken as the triplet in every method.", "ωB97M-V": 0.3, "PBE0-D3(BJ)": 0.65, "r²SCAN-D4": 0.71, "B2GP-PLYP-D3(BJ)": 0.48, "CCSD(T)": 0.26}, {"member": "e⁻ + TaO2Br → TaO2 + Br⁻", "ωB97M-V": 0.7, "PBE0-D3(BJ)": 0.63, "r²SCAN-D4": 0.64, "B2GP-PLYP-D3(BJ)": 0.74, "CCSD(T)": 0.65}], "agreement": {"margin": 0.05, "all methods": {"on_each_member's_sign": {"agree": 3, "disagree": 0}, "on_each_pair's_order": {"agree": 1, "disagree": 1, "too_close_to_tell": 1}}, "PBE0-D3(BJ) against ωB97M-V": {"on_each_member's_sign": {"agree": 3, "disagree": 0}, "on_each_pair's_order": {"agree": 1, "disagree": 0, "too_close_to_tell": 2}, "mean_difference": 0.137, "mean_absolute_difference_as_percent_of_the_mean_size": 44.0, "mean_absolute_difference_in_changes_between_members_as_percent_of_their_mean_size": 93.3}, "r²SCAN-D4 against ωB97M-V": {"on_each_member's_sign": {"agree": 3, "disagree": 0}, "on_each_pair's_order": {"agree": 1, "disagree": 1, "too_close_to_tell": 1}, "mean_difference": 0.177, "mean_absolute_difference_as_percent_of_the_mean_size": 52.0, "mean_absolute_difference_in_changes_between_members_as_percent_of_their_mean_size": 104.4}, "B2GP-PLYP-D3(BJ) against ωB97M-V": {"on_each_member's_sign": {"agree": 3, "disagree": 0}, "on_each_pair's_order": {"agree": 2, "disagree": 0, "too_close_to_tell": 1}, "mean_difference": 0.107, "mean_absolute_difference_as_percent_of_the_mean_size": 25.6, "mean_absolute_difference_in_changes_between_members_as_percent_of_their_mean_size": 31.1}, "CCSD(T) against ωB97M-V": {"on_each_member's_sign": {"agree": 3, "disagree": 0}, "on_each_pair's_order": {"agree": 2, "disagree": 0, "too_close_to_tell": 1}, "mean_difference": -0.0133, "mean_absolute_difference_as_percent_of_the_mean_size": 11.2, "mean_absolute_difference_in_changes_between_members_as_percent_of_their_mean_size": 22.2}}}, {"quantity": "the threshold at 0 K of dissociative ionisation, in eV", "methods_and_checks": ["A threshold is the least energy that an electron has to bring for the parts at rest, with no barrier or resonance calculated, and a negative one means that the step gives out energy. Single points in PySCF, in a triple-zeta basis with diffuse functions (quadruple zeta for CCSD(T)), on ωB97X-D3(BJ) structures, with a shared spin–orbit shift and, unless the value is vertical, zero-point energy. A member may never have been made. Each ion has the lowest form that any start reached. Other isomers weren't searched for, and may lie lower. The check that follows covers only the members that are marked as within it. On 16 measured thresholds of dissociative ionisation (of halomethanes, three hydrides and three carbonyls), ωB97M-V is off by a mean of 0.25 eV (2.1%), which passes the limit of 3% that was set beforehand, as do its trends."], "members": [{"member": "e⁻ + TaBr → Ta⁺ + Br + 2 e⁻", "note": "The methods disagree on the spin of TaBr: the quintet is lower in PBE0-D3(BJ) and r²SCAN-D4, by up to 0.28 eV. The relaxed TaBr is taken as the triplet in every method. The methods disagree on the spin of TaBr: the singlet is lower in r²SCAN-D4, by up to 0.02 eV. The relaxed TaBr is taken as the triplet in every method. Its own record has more doubts.", "ωB97M-V": 11.2, "PBE0-D3(BJ)": 11.03, "r²SCAN-D4": 11.01, "B2GP-PLYP-D3(BJ)": 11.2, "CCSD(T)": 11.2}, {"member": "e⁻ + TaOBr → TaO⁺ + Br + 2 e⁻", "note": "The methods disagree on the spin of TaOBr: the singlet is lower in ωB97M-V, by up to 0.04 eV. The relaxed TaOBr is taken as the triplet in every method.", "ωB97M-V": 11.61, "PBE0-D3(BJ)": 11.7, "r²SCAN-D4": 11.81, "B2GP-PLYP-D3(BJ)": 11.61, "CCSD(T)": 11.51}, {"member": "e⁻ + TaO2Br → TaO2⁺ + Br + 2 e⁻", "ωB97M-V": 12.53, "PBE0-D3(BJ)": 12.61, "r²SCAN-D4": 12.7, "B2GP-PLYP-D3(BJ)": 12.53, "CCSD(T)": 12.46}], "agreement": {"margin": 0.05, "all methods": {"on_each_member's_sign": {"agree": 3, "disagree": 0}, "on_each_pair's_order": {"agree": 3, "disagree": 0}}, "PBE0-D3(BJ) against ωB97M-V": {"on_each_member's_sign": {"agree": 3, "disagree": 0}, "on_each_pair's_order": {"agree": 3, "disagree": 0}, "mean_difference": 0.0, "mean_absolute_difference_as_percent_of_the_mean_size": 1.0, "mean_absolute_difference_in_changes_between_members_as_percent_of_their_mean_size": 19.5}, "r²SCAN-D4 against ωB97M-V": {"on_each_member's_sign": {"agree": 3, "disagree": 0}, "on_each_pair's_order": {"agree": 3, "disagree": 0}, "mean_difference": 0.06, "mean_absolute_difference_as_percent_of_the_mean_size": 1.6, "mean_absolute_difference_in_changes_between_members_as_percent_of_their_mean_size": 29.3}, "B2GP-PLYP-D3(BJ) against ωB97M-V": {"on_each_member's_sign": {"agree": 3, "disagree": 0}, "on_each_pair's_order": {"agree": 3, "disagree": 0}, "mean_difference": 0.0, "mean_absolute_difference_as_percent_of_the_mean_size": 0.0, "mean_absolute_difference_in_changes_between_members_as_percent_of_their_mean_size": 0.0}, "CCSD(T) against ωB97M-V": {"on_each_member's_sign": {"agree": 3, "disagree": 0}, "on_each_pair's_order": {"agree": 3, "disagree": 0}, "mean_difference": -0.0567, "mean_absolute_difference_as_percent_of_the_mean_size": 0.5, "mean_absolute_difference_in_changes_between_members_as_percent_of_their_mean_size": 7.5}}}, {"quantity": "the threshold at 0 K of dissociative attachment, with the electron on what remains, in eV", "methods_and_checks": ["A threshold is the least energy that an electron has to bring for the parts at rest, with no barrier or resonance calculated, and a negative one means that the step gives out energy. Single points in PySCF, in a triple-zeta basis with diffuse functions (quadruple zeta for CCSD(T)), on ωB97X-D3(BJ) structures, with a shared spin–orbit shift and, unless the value is vertical, zero-point energy. A member may never have been made. Each ion has the lowest form that any start reached. Other isomers weren't searched for, and may lie lower. Thresholds of attachment aren't checked against measurements."], "members": [{"member": "e⁻ + TaBr → Ta⁻ + Br", "note": "The methods disagree on the spin of TaBr: the quintet is lower in PBE0-D3(BJ) and r²SCAN-D4, by up to 0.28 eV. The relaxed TaBr is taken as the triplet in every method. The methods disagree on the spin of TaBr: the singlet is lower in r²SCAN-D4, by up to 0.02 eV. The relaxed TaBr is taken as the triplet in every method. Its own record has more doubts.", "ωB97M-V": 3.71, "PBE0-D3(BJ)": 3.5, "r²SCAN-D4": 3.54, "B2GP-PLYP-D3(BJ)": 3.8, "CCSD(T)": 3.59}, {"member": "e⁻ + TaOBr → TaO⁻ + Br", "note": "The methods disagree on the spin of TaOBr: the singlet is lower in ωB97M-V, by up to 0.04 eV. The relaxed TaOBr is taken as the triplet in every method. Its own record has more doubts.", "ωB97M-V": 2.74, "PBE0-D3(BJ)": 2.95, "r²SCAN-D4": 3.16, "B2GP-PLYP-D3(BJ)": 3.05, "CCSD(T)": 2.66}, {"member": "e⁻ + TaO2Br → TaO2⁻ + Br", "ωB97M-V": 1.63, "PBE0-D3(BJ)": 1.83, "r²SCAN-D4": 2.05, "B2GP-PLYP-D3(BJ)": 1.82, "CCSD(T)": 1.49}], "agreement": {"margin": 0.05, "all methods": {"on_each_member's_sign": {"agree": 3, "disagree": 0}, "on_each_pair's_order": {"agree": 3, "disagree": 0}}, "PBE0-D3(BJ) against ωB97M-V": {"on_each_member's_sign": {"agree": 3, "disagree": 0}, "on_each_pair's_order": {"agree": 3, "disagree": 0}, "mean_difference": 0.0667, "mean_absolute_difference_as_percent_of_the_mean_size": 7.7, "mean_absolute_difference_in_changes_between_members_as_percent_of_their_mean_size": 20.2}, "r²SCAN-D4 against ωB97M-V": {"on_each_member's_sign": {"agree": 3, "disagree": 0}, "on_each_pair's_order": {"agree": 3, "disagree": 0}, "mean_difference": 0.223, "mean_absolute_difference_as_percent_of_the_mean_size": 12.5, "mean_absolute_difference_in_changes_between_members_as_percent_of_their_mean_size": 28.4}, "B2GP-PLYP-D3(BJ) against ωB97M-V": {"on_each_member's_sign": {"agree": 3, "disagree": 0}, "on_each_pair's_order": {"agree": 3, "disagree": 0}, "mean_difference": 0.197, "mean_absolute_difference_as_percent_of_the_mean_size": 7.3, "mean_absolute_difference_in_changes_between_members_as_percent_of_their_mean_size": 10.6}, "CCSD(T) against ωB97M-V": {"on_each_member's_sign": {"agree": 3, "disagree": 0}, "on_each_pair's_order": {"agree": 3, "disagree": 0}, "mean_difference": -0.113, "mean_absolute_difference_as_percent_of_the_mean_size": 4.2, "mean_absolute_difference_in_changes_between_members_as_percent_of_their_mean_size": 2.9}}}]}